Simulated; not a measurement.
{"formula": "CsCrP2S7", "space_group": "C2", "property": "magnetic ground state among collinear orders", "method": {"name": "r²SCAN", "program": "dft", "known_error": "On insulators without a U in our tests, it told rightly whether a magnet has a net moment or is an antiferromagnet in 124 of 135, missed measured ordered moments by 0.4 μB on average, and gave an order to 9 of 22 that really have none. Its competing phases and elements may have used one too. Put on one zero, their energies agreed within 0.13 meV per atom in nine of ten, but about one magnetic run in fifty ended in another state."}, "notes": ["The moments are spins alone, and a site's is that within a sphere whose radius is about 0.4 of its atom's shortest bond."], "caution": "Some of these results are doubtful; see the notes after them.", "values": {"magnetic_order": "antiferromagnetic", "kind_of_order_is_decided_in_this_method": true, "net_moment_μB_per_formula_unit": 0.0, "site_moments_μB": {"Cr": [2.73, -2.73]}, "list_of_orders": [{"order": "the ground state's order (spins opposed in all of the Cr–Cr pairs at 6.48 Å and none at 6.95 Å)", "energy_meV_per_magnetic_atom": -6.4}, {"order": "spins opposed in all of the Cr–Cr pairs at 6.48 Å and all at 6.95 Å", "energy_meV_per_magnetic_atom": -6.4}, {"order": "spins opposed in half of the Cr–Cr pairs at 6.48 Å and none at 6.95 Å", "energy_meV_per_magnetic_atom": -4.1}, {"order": "spins opposed in half of the Cr–Cr pairs at 6.48 Å and all at 6.95 Å", "energy_meV_per_magnetic_atom": -4.0}, {"order": "parallel spins", "energy_meV_per_magnetic_atom": 0}]}, "structure": {"cell": {"a": 8.635, "b": 9.656, "c": 6.95, "beta": 96.97}, "sites": [["Cs", "2a", 0, 0, 0], ["Cr", "2b", 0, 0.589, 0.5], ["P", "4c", 0.2007, 0.2411, 0.5715], ["S", "2b", 0, 0.1116, 0.5], ["S", "4c", 0.1419, 0.4149, 0.706], ["S", "4c", 0.1621, 0.618, 0.2425], ["S", "4c", 0.1805, 0.7591, 0.6606]], "relaxed_in": "r²SCAN", "starting_structure": "a measured one from the Crystallography Open Database"}, "ground_state": {"method": "r²SCAN", "program": "dft", "energy_above_hull_meV_per_atom": 0}, "notes_on_the_results": {"notes": ["By their coarse meshes of k-points, the list's energies can be several meV off.", "Spins are opposed in all of the Cr–Cr pairs at 6.48 Å and in none at 6.95 Å. The spins form alternating (010) layers, 4.8 Å apart. With its spins parallel, the net moment is 3.00 μB per formula unit, which counts the spin outside the spheres too.", "This is the lowest state found from seven collinear starts. The list's distances and energies, per Cr, are from rougher runs with fewer k-points, on the structure relaxed from parallel spins. With the full k-points, and relaxed only where that promised a gain, this state lies 6.4 meV per Cr below parallel spins. Relaxing this order promised next to no gain, so its structure is the one to which the parallel start relaxed. The list leaves out further states, from 0.0 up.", "Without a U, the gap in r²SCAN of a compound with moments on an open d shell can be several times too narrow."]}}